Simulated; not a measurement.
{"formula": "Mg2Au4ZnAl", "space_group": "R-3m", "property": "Bader charges", "method": {"name": "r²SCAN, with Bader's analysis of the density", "program": "our DFT code", "known_error": "In our tests on over 100 crystals, our DFT code's and VASP's mean charges of an element differed by 0.01 e in the median, and by about 0.3 e at most, in perchlorates, where our DFT code's match a calculation with all the electrons."}, "notes": ["Sites are numbered by element in the order of the structure's list, and are given only where an element's atoms differ by 0.05 e or more.", "A Bader charge is not an oxidation state: in a salt it's usually smaller, and in an alloy it also counts how the atoms share the space.", "Our own script averages the atoms' charges, and gives any maximum of the density on a bond between two like atoms of a non-metal or metalloid to those atoms.", "Electrons between the atoms, as in an electride, count as an atom's unless the density has a maximum there.", "The values leave out spin–orbit coupling."], "values": {"mean_charges_e": {"Mg": 1.64, "Au": -1.36, "Zn": 0.46, "Al": 1.71}, "charges_of_unlike_sites_e": {"Au1": -1.44, "Au2": -1.29}, "mean_basin_volumes_Å3": {"Mg": 5.4, "Au": 25.2, "Zn": 12.9, "Al": 7.9}}, "structure": {"cell": {"a": 4.538, "c": 22.267}, "sites": [["Mg", "6c", 0, 0, 0.2523], ["Au", "6c", 0, 0, 0.1273], ["Au", "6c", 0, 0, 0.3773], ["Zn", "3a", 0, 0, 0], ["Al", "3b", 0, 0, 0.5]], "relaxed_in": "r²SCAN", "starting_structure": "a calculated one from the Alexandria database"}, "ground_state": {"method": "r²SCAN", "program": "our DFT code", "energy_above_hull_meV_per_atom": 22, "magnetic_order": "none"}, "run_times": {"this_property": ["Our DFT code, r²SCAN single point with Bader charges (8 atoms, 864 k-points): 31 s on 4 vCPUs (AMD EPYC)."]}}